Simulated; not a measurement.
{"formula": "TlVO3", "space_group": "Pbcm", "property": "Seebeck coefficient against doping and temperature", "of": {"carriers": "holes"}, "method": {"name": "Boltzmann equation at a constant relaxation time, on HSE06's bands with spin–orbit coupling, as our own script fitted them to its levels and r²SCAN's", "program": "The DFT code and BoltzTraP2 26.3.1", "known_error": "In our only tests with gaps over 1 eV in r²SCAN, on three oxides and TiCoSb, whose gaps reach 2.2 eV, it fell short of all 14 measured coefficients, typically by a third."}, "notes": ["BoltzTraP2 interpolated the bands from 238 k-points that symmetry leaves distinct, and misses further points near the edges by about 2 meV.", "Each mass is that of one parabolic band with as many holes and the same conductivity or Seebeck coefficient.", "The values without an axis are for grains of all orientations side by side.", "While one sign of carrier conducts, the coefficient depends on how the relaxation time changes with energy, and not on its length. The second set of values has scattering in proportion to the density of states, which in doped crystals missed measurements by more, nearly always falling short, and sometimes had the wrong sign.", "Doping only moves the Fermi level in the static crystal's bands, which is crude at 10²¹ per cm³. Phonon drag and polarons are left out, and whether the crystal can be so doped or so heated isn't calculated.", "The remaining notes are on the crystal's structure and ground state.", "In our tests on thirteen oxides of pentavalent V, the gap in r²SCAN was from 13% narrower than the measured one to 30% wider, and more often wider."], "caution": "Some of these results are doubtful; see the notes after them.", "values": {"net_doping_per_cm3": [1e+18, 1e+19, 1e+20, 1e+21], "seebeck_coefficient_microvolt_per_K": {"300 K": [684, 486, 288, 105], "600 K": [757, 559, 361, 169], "900 K": [795, 597, 398, 202]}, "seebeck_coefficient_with_scattering_by_density_of_states_microvolt_per_K": {"300 K": [660, 462, 265, 78], "600 K": [724, 525, 327, 132], "900 K": [765, 566, 368, 173]}, "seebeck_coefficient_by_axis_microvolt_per_K": {"a": {"300 K": [694, 496, 298, 104], "600 K": [747, 549, 350, 152], "900 K": [775, 577, 378, 178]}, "b": {"300 K": [680, 482, 284, 104], "600 K": [758, 559, 362, 172], "900 K": [797, 598, 400, 204]}, "c": {"300 K": [695, 497, 299, 116], "600 K": [779, 581, 383, 194], "900 K": [827, 629, 431, 237]}}, "conductivity_over_relaxation_time_1e18_per_ohm_m_s": {"300 K": [0.017, 0.17, 1.7, 14], "600 K": [0.013, 0.13, 1.3, 12], "900 K": [0.01, 0.1, 1.0, 9.4]}, "conductivity_over_relaxation_time_by_axis_1e18_per_ohm_m_s": {"a": {"300 K": [0.011, 0.11, 1.1, 10], "600 K": [0.0086, 0.086, 0.85, 7.5], "900 K": [0.0063, 0.063, 0.62, 5.5]}, "b": {"300 K": [0.037, 0.37, 3.6, 29], "600 K": [0.027, 0.27, 2.7, 24], "900 K": [0.022, 0.22, 2.2, 20]}, "c": {"300 K": [0.0037, 0.037, 0.37, 3.3], "600 K": [0.0032, 0.032, 0.32, 3.0], "900 K": [0.0029, 0.029, 0.29, 2.8]}}, "fermi_level_below_the_valence_band_top_eV": {"300 K": [-0.15, -0.09, -0.03, 0.05], "600 K": [-0.36, -0.24, -0.12, 0.02], "900 K": [-0.58, -0.4, -0.22, -0.03]}, "conductivity_mass_in_electron_masses": {"300 K": [1.6, 1.6, 1.7, 2.0], "600 K": [2.2, 2.2, 2.2, 2.4], "900 K": [2.7, 2.7, 2.8, 3.0]}, "seebeck_mass_in_electron_masses": {"300 K": [4.4, 4.4, 4.3, 3.8], "600 K": [3.9, 3.9, 3.8, 3.7], "900 K": [3.4, 3.4, 3.4, 3.3]}, "highest_power_factor_over_relaxation_time_1e10_W_per_m_K2_s": {"300 K": 19, "600 K": 33, "900 K": 38}, "doping_at_that_power_factor_per_cm3": {"300 K": 4e+20, "600 K": 9e+20, "900 K": 1e+21}, "seebeck_coefficient_at_that_power_factor_microvolt_per_K": {"300 K": 173, "600 K": 178, "900 K": 202}, "gap_of_these_bands_eV": 3.98}, "structure": {"cell": {"a": 5.226, "b": 11.092, "c": 5.749}, "sites": [["Tl", "4d", 0.0662, 0.0968, 0.25], ["V", "4d", 0.4658, 0.8342, 0.25], ["O", "4c", 0.4255, 0.25, 0], ["O", "4d", 0.1507, 0.8445, 0.25], ["O", "4d", 0.4116, 0.4697, 0.25]], "relaxed_in": "r²SCAN", "starting_structure": "a calculated one from the Materials Project"}, "ground_state": {"method": "r²SCAN", "program": "dft", "energy_above_hull_meV_per_atom": 2, "magnetic_order": "none"}, "notes_on_the_results": {"notes": ["The bands are r²SCAN's, corrected by a fit to HSE06's own levels at 50 k-points. Near the edges the fit misses a point that is left out of it by about 20 meV, on average.", "The bands have a gap of 3.98 eV, against a gap of 3.08 eV in r²SCAN with spin–orbit coupling.", "Within 0.3 eV of their top, the valence bands have maxima at the zone-boundary point k = (0, 0, 0.5) (one valley, shared by 2 bands) and at the zone-boundary point k = (0.5, 0.5, 0) (one valley, shared by 2 bands, 0.15 eV lower). Here k is in the reciprocal axes of the conventional cell. Near the valence band's top the fit misses one of HSE06's own levels by 90 meV, so a valley there may be only the fit's, and the holes' masses and coefficients may be well off. Valleys with a barrier of under 15 meV between them count as one.", "The highest power factor is sought among the dopings of 10¹⁷ to 10²¹ per cm³ that give the coefficient the carriers' own sign, and leave the Fermi level within 0.5 eV of the gap. At 900 K it is still rising at one of those limits."]}, "run_times": {"this_property": ["r²SCAN+SOC single point with band energies, 9 runs (20 atoms, 24 k-points): from 13 s (bands at 4 k-points) to 48 s (bands at 73 k-points) on 16 vCPUs, summing to 4.2 min.", "Gaussian-process model of a hybrid's correction to the bands, 4 runs: 2 to 3 s each on 4 vCPUs (Intel Xeon), summing to 10 s.", "HSE06+SOC single point with band energies, 6 runs (20 atoms, 18 k-points, light settings): from 56 s to 1.8 min (both of those: bands at 6 k-points) on 32 vCPUs, summing to 7.0 min.", "BoltzTraP2, band interpolation and Boltzmann transport (20 atoms, 18 bands, 238 irreducible k-points): 10 s on 4 vCPUs (Intel Xeon).", "BoltzTraP2, band interpolation and search for valleys (20 atoms, 18 bands, 238 irreducible k-points): 6 s on 4 vCPUs (Intel Xeon).", "Together these used 4.9 vCPU-hours."]}}